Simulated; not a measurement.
{"material": "amorphous SiO₂/largely crystalline HfO₂ with an oxide layer of 75% La and 25% Zr", "family": "dipole layers between amorphous silica and largely crystalline hafnia", "design": {"dopant": "La", "codopant": "Zr", "share": 25}, "added_cations_1e14_per_cm2": {"La": 5.44, "Zr": 1.81}, "method": "Learned potentials made this structure. NEP89 quenched the two films, and PET-MAD relaxed them, and then, with every mass set to 25 u, melted the middle of the stack at 5000 K, held it at 3200 K for 4.5 ps, cooled it to 1400 K in 9 ps and then to 100 K, and relaxed it. r²SCAN at 500 eV (PAW, Γ point, dipole correction) then relaxed it for up to 12 steps, towards 0.12 eV/Å. Atoms tagged 0 stayed where the potentials put them, and those tagged 2 moved as one body. The undoped stacks' and crystalline oxides' values were calculated beforehand in the DFT code, with the same PAW files. A threshold shift is the vacuum step of a blank, which is the same stack with a layer of HfO₂, less this stack's.", "check_against_measurements": "This method missed its check: for six elements, differences between mean shifts were 0.32 V off, where 0.25 was allowed and predicting no change gives 0.44. That supports a large change's direction, and not its size. The other quantities are unchecked. No measured shift was compared for Zr.", "limits": "There is no silicon channel, gate metal or fixed charge, and the layer was put at the interface by hand. The potentials have no explicit long-range electrostatics. PET-MAD's energies favour large dipoles more than r²SCAN's do, so it probably exaggerates differences between layers. The slab's free faces can set its gap. The melt's height is fixed by an assumed volume for each oxide, which the added thickness mostly repeats.", "note": "This is one small glass. Its step scatters from glass to glass by 0.6 to 1.2 V, depending on the layer, so only the mean of many is a prediction. A state's shares are as the DFT code divides it among the atoms, and another division would give other shares.", "zero_of_the_shifts": "The blank only adds HfO₂ to HfO₂, which should shift nothing, yet its vacuum step lies 0.26 ± 0.05 V from that of the stack with no layer, for an unknown cause. So the zero of these shifts is unsure by about that much, and those from the blank were mostly more negative than the measured ones.", "threshold_shift_of_all_cells_V": {"mean": -0.582, "standard_error": 0.071, "cells": 128, "mean_from_the_stack_with_no_layer": -0.317}, "r2SCAN": {"vacuum_step_hafnia_less_silica_eV": -1.339, "slab_gap_eV": 4.1, "highest_filled_state_shares": {"Si": 0.0, "O": 0.95, "Hf": 0.03, "La": 0.02, "Zr": 0.01}, "lowest_empty_state_shares": {"Si": 0.0, "O": 0.39, "Hf": 0.61, "La": 0.0, "Zr": 0.0}, "threshold_shift_V": 0.378, "largest_force_left_eV_per_angstrom": 0.099, "dopants": {"La": {"effective_coordination_number": 5.2, "oxygen_bond_angstrom": 2.423, "share_of_its_oxygens_on_Si": 0.52, "share_of_its_oxygens_on_Hf": 0.39}, "Zr": {"effective_coordination_number": 4.95, "oxygen_bond_angstrom": 2.088, "share_of_its_oxygens_on_Si": 0.23, "share_of_its_oxygens_on_Hf": 0.69}}, "Si_O_Si_bridges": 41, "oxygens_on_one_Si": 14, "O_O_bonds": 0}, "structure_from_the_learned_potentials": {"cell_angstrom": [10.5, 10.5, 29.0], "elements": "Si O Si O O Si Si O Si O O O O Si O Si O O O O Si O Si O O Si Si Si O O O O Si O O Si O O O Si O O O Si O Si O O O O O O O Si Si O O O O O O O Si Si Si O Si O O Si O O Hf Hf Hf Hf Hf O O O Hf Hf O Hf Hf O O O O O O Hf O O O O O O Hf Hf O Hf O O O O O O Hf O O O Hf O Hf O Hf Hf O O O O O Hf O Hf O O O O O Hf Hf O Hf Hf O O O O O O O O La O O O O O La O La La O O O La O La O Zr O O Zr", "tags": "111100101001000000000101111000010101001010100010101100110001111111110011222122222111221121121212111112121112121222121121221212121221122121112122111111111111111111111", "positions_angstrom": [[7.368, 4.8, 8.932], [4.479, 1.881, 12.256], [0.61, 1.81, 10.923], [9.862, 1.511, 11.896], [0.617, 8.298, 5.518], [5.634, 7.336, 8.198], [3.78, 9.854, 16.372], [6.863, 6.361, 8.648], [7.313, 6.449, 14.081], [8.092, 10.269, 7.594], [0.619, 5.64, 5.653], [5.029, 8.18, 9.468], [3.835, 1.949, 5.027], [0.667, 4.243, 6.484], [4.625, 6.351, 7.372], [8.202, 0.136, 6.0], [4.425, 3.103, 7.269], [7.179, 9.641, 5.188], [0.771, 4.534, 8.082], [8.822, 2.155, 8.228], [4.677, 1.736, 8.107], [6.655, 4.034, 10.143], [8.435, 2.931, 6.861], [2.743, 7.451, 10.196], [3.061, 4.606, 13.696], [9.016, 4.04, 15.175], [3.664, 1.132, 11.1], [1.352, 7.004, 6.114], [7.817, 1.752, 5.877], [5.42, 7.312, 5.026], [9.778, 3.491, 6.161], [6.423, 5.322, 13.365], [3.579, 0.453, 5.67], [7.989, 0.646, 10.198], [2.006, 3.444, 6.051], [3.657, 8.815, 10.035], [9.753, 10.49, 5.519], [1.272, 7.04, 7.747], [3.926, 9.971, 11.189], [5.799, 8.831, 5.592], [2.698, 9.725, 9.096], [2.869, 7.014, 5.565], [2.085, 1.537, 11.588], [7.788, 0.97, 8.642], [6.238, 1.427, 8.431], [0.658, 9.84, 6.015], [8.97, 4.906, 9.351], [2.009, 0.063, 5.461], [0.46, 8.542, 9.78], [0.725, 9.852, 7.624], [8.014, 7.718, 13.286], [6.281, 7.232, 15.071], [3.978, 0.544, 7.248], [3.627, 3.347, 5.873], [9.488, 8.516, 13.065], [0.54, 0.769, 9.702], [5.976, 8.555, 7.185], [4.214, 4.76, 5.274], [7.401, 4.099, 7.384], [3.095, 4.024, 16.415], [9.134, 9.479, 11.809], [3.947, 1.722, 9.597], [0.023, 4.605, 9.496], [1.314, 7.206, 9.404], [8.566, 0.482, 11.718], [2.561, 0.497, 16.311], [1.09, 9.884, 9.131], [9.607, 9.49, 14.384], [4.566, 9.791, 5.11], [4.319, 6.324, 5.77], [0.461, 3.373, 10.478], [0.724, 5.909, 10.193], [6.859, 4.383, 22.442], [9.446, 2.63, 23.541], [4.196, 9.632, 23.533], [2.666, 4.436, 18.261], [9.448, 9.63, 23.538], [8.299, 0.883, 23.966], [5.45, 6.131, 21.958], [2.728, 6.132, 22.153], [1.612, 4.383, 22.445], [5.088, 6.196, 19.772], [4.146, 4.272, 19.676], [0.075, 2.497, 19.751], [9.445, 6.129, 23.54], [5.49, 4.386, 23.917], [5.126, 2.898, 14.769], [1.378, 4.373, 20.296], [0.239, 7.885, 23.907], [7.779, 3.059, 14.901], [1.691, 2.642, 18.384], [1.612, 7.883, 22.437], [0.95, 6.172, 15.267], [8.298, 4.383, 23.969], [6.326, 4.32, 16.843], [0.239, 4.378, 23.914], [8.665, 5.665, 14.701], [1.451, 0.96, 20.332], [2.443, 7.857, 18.136], [2.857, 1.006, 18.578], [0.647, 8.133, 17.112], [6.861, 7.878, 22.438], [3.761, 6.229, 18.044], [2.725, 2.635, 22.157], [6.629, 0.836, 20.28], [4.121, 0.912, 20.128], [4.06, 9.814, 18.023], [0.201, 2.625, 21.959], [5.46, 2.599, 19.759], [7.98, 6.129, 22.147], [3.946, 7.959, 19.85], [5.446, 2.641, 21.957], [6.862, 0.883, 22.439], [2.725, 9.634, 22.145], [0.182, 9.825, 19.93], [5.488, 0.884, 23.906], [8.045, 0.704, 18.674], [5.213, 9.617, 19.841], [8.299, 7.876, 23.966], [9.376, 4.137, 19.638], [7.975, 2.634, 22.152], [3.049, 7.886, 23.964], [9.334, 0.936, 20.344], [4.196, 2.634, 23.543], [0.998, 7.822, 20.156], [1.61, 0.882, 22.439], [6.459, 6.324, 18.299], [3.049, 0.881, 23.964], [3.24, 8.323, 16.252], [0.198, 9.634, 21.953], [5.49, 7.883, 23.91], [7.672, 7.961, 18.319], [7.72, 4.639, 18.378], [3.048, 4.386, 23.974], [4.197, 6.133, 23.543], [0.079, 5.879, 19.894], [5.448, 9.628, 21.95], [1.194, 5.92, 18.163], [6.591, 9.652, 18.32], [6.604, 4.468, 20.207], [0.205, 6.128, 21.96], [10.362, 3.646, 14.397], [0.239, 0.878, 23.913], [7.972, 9.63, 22.156], [2.978, 2.514, 14.4], [7.202, 2.599, 18.486], [7.443, 0.852, 12.801], [0.166, 7.51, 12.806], [9.192, 4.464, 16.788], [6.571, 7.914, 20.298], [4.546, 5.516, 15.416], [9.954, 1.346, 18.038], [0.94, 5.43, 13.18], [6.438, 3.136, 12.465], [9.041, 6.437, 18.665], [4.641, 2.093, 17.917], [5.002, 10.373, 15.487], [0.076, 10.21, 16.415], [1.621, 9.84, 18.509], [7.116, 9.602, 14.897], [7.663, 0.768, 16.555], [6.274, 2.408, 16.327], [9.13, 9.333, 18.794], [8.473, 7.993, 16.487], [10.092, 6.537, 16.511]]}, "structure_after_r2SCAN": {"cell_angstrom": [10.5, 10.5, 29.0], "elements": "Si O Si O O Si Si O Si O O O O Si O Si O O O O Si O Si O O Si Si Si O O O O Si O O Si O O O Si O O O Si O Si O O O O O O O Si Si O O O O O O O Si Si Si O Si O O Si O O Hf Hf Hf Hf Hf O O O Hf Hf O Hf Hf O O O O O O Hf O O O O O O Hf Hf O Hf O O O O O O Hf O O O Hf O Hf O Hf Hf O O O O O Hf O Hf O O O O O Hf Hf O Hf Hf O O O O O O O O La O O O O O La O La La O O O La O La O Zr O O Zr", "tags": "111100101001000000000101111000010101001010100010101100110001111111110011222122222111221121121212111112121112121222121121221212121221122121112122111111111111111111111", "positions_angstrom": [[7.371, 4.804, 8.906], [4.646, 1.835, 12.156], [0.724, 1.88, 10.909], [9.906, 1.616, 11.795], [0.617, 8.298, 5.518], [5.634, 7.336, 8.198], [4.277, 9.949, 15.978], [6.863, 6.361, 8.648], [7.876, 6.408, 13.712], [8.092, 10.269, 7.594], [0.619, 5.64, 5.653], [5.061, 8.169, 9.482], [3.835, 1.949, 5.027], [0.667, 4.243, 6.484], [4.625, 6.351, 7.372], [8.202, 0.136, 6.0], [4.425, 3.103, 7.269], [7.179, 9.641, 5.188], [0.771, 4.534, 8.082], [8.822, 2.155, 8.228], [4.677, 1.736, 8.107], [6.635, 3.986, 10.051], [8.435, 2.931, 6.861], [2.774, 7.418, 10.184], [3.58, 4.712, 13.354], [9.611, 4.032, 14.797], [3.72, 1.127, 11.078], [1.352, 7.004, 6.114], [7.817, 1.752, 5.877], [5.42, 7.312, 5.026], [9.778, 3.491, 6.161], [6.984, 5.298, 12.986], [3.579, 0.453, 5.67], [7.99, 0.67, 10.194], [2.006, 3.444, 6.051], [3.678, 8.793, 10.024], [9.753, 10.49, 5.519], [1.272, 7.04, 7.747], [3.902, 9.961, 11.166], [5.799, 8.831, 5.592], [2.763, 9.66, 9.013], [2.869, 7.014, 5.565], [2.178, 1.603, 11.625], [7.788, 0.97, 8.642], [6.238, 1.427, 8.431], [0.658, 9.84, 6.015], [8.968, 4.875, 9.368], [2.009, 0.063, 5.461], [0.525, 8.585, 9.754], [0.725, 9.852, 7.624], [8.557, 7.681, 12.93], [6.846, 7.166, 14.723], [3.978, 0.544, 7.248], [3.627, 3.347, 5.873], [9.964, 8.569, 12.745], [0.72, 0.84, 9.678], [5.976, 8.555, 7.185], [4.214, 4.76, 5.274], [7.401, 4.099, 7.384], [3.589, 4.069, 16.075], [9.488, 9.551, 11.538], [3.92, 1.712, 9.568], [0.031, 4.629, 9.49], [1.336, 7.238, 9.386], [8.738, 0.459, 11.627], [3.041, 0.575, 15.91], [1.169, 9.915, 9.107], [10.04, 9.553, 14.051], [4.566, 9.791, 5.11], [4.319, 6.324, 5.77], [0.582, 3.445, 10.472], [0.695, 5.96, 10.158], [7.383, 4.429, 22.027], [9.97, 2.676, 23.126], [4.72, 9.678, 23.118], [3.179, 4.495, 17.913], [9.972, 9.676, 23.123], [8.823, 0.929, 23.551], [5.974, 6.177, 21.542], [3.252, 6.178, 21.738], [2.136, 4.429, 22.03], [5.617, 6.25, 19.359], [4.686, 4.325, 19.297], [0.598, 2.532, 19.334], [9.969, 6.175, 23.125], [6.014, 4.432, 23.502], [5.605, 2.981, 14.463], [1.919, 4.426, 19.891], [0.764, 7.931, 23.492], [8.359, 3.06, 14.537], [2.216, 2.693, 17.99], [2.136, 7.929, 22.022], [1.498, 6.248, 14.907], [8.822, 4.429, 23.554], [6.908, 4.344, 16.445], [0.763, 4.424, 23.499], [9.253, 5.642, 14.296], [1.985, 1.005, 19.924], [2.944, 7.891, 17.722], [3.378, 1.065, 18.208], [1.15, 8.178, 16.734], [7.385, 7.924, 22.023], [4.277, 6.271, 17.653], [3.249, 2.681, 21.742], [7.158, 0.864, 19.869], [4.65, 0.967, 19.748], [4.609, 9.94, 17.61], [0.725, 2.671, 21.544], [5.991, 2.647, 19.35], [8.504, 6.175, 21.732], [4.478, 8.024, 19.422], [5.971, 2.687, 21.542], [7.387, 0.929, 22.024], [3.249, 9.679, 21.73], [0.72, 9.862, 19.514], [6.012, 0.93, 23.49], [8.567, 0.728, 18.281], [5.736, 9.672, 19.421], [8.823, 7.922, 23.551], [9.92, 4.173, 19.231], [8.499, 2.68, 21.737], [3.573, 7.932, 23.549], [9.868, 0.974, 19.943], [4.72, 2.68, 23.128], [1.528, 7.864, 19.753], [2.134, 0.928, 22.024], [6.979, 6.36, 17.89], [3.573, 0.927, 23.549], [3.748, 8.414, 15.868], [0.722, 9.68, 21.538], [6.014, 7.929, 23.495], [8.206, 7.983, 17.947], [8.254, 4.674, 17.977], [3.572, 4.432, 23.559], [4.722, 6.179, 23.128], [0.601, 5.914, 19.492], [5.972, 9.674, 21.535], [1.706, 5.966, 17.768], [7.117, 9.666, 17.901], [7.145, 4.515, 19.798], [0.729, 6.174, 21.545], [10.994, 3.649, 14.063], [0.763, 0.924, 23.498], [8.496, 9.676, 21.741], [3.312, 2.631, 14.204], [7.734, 2.626, 18.091], [7.648, 0.675, 12.771], [0.733, 7.688, 12.483], [9.763, 4.481, 16.407], [7.098, 7.956, 19.894], [5.088, 5.536, 15.052], [10.487, 1.384, 17.648], [1.501, 5.562, 12.811], [6.691, 3.091, 12.265], [9.559, 6.467, 18.294], [5.161, 2.173, 17.536], [5.496, 10.491, 15.112], [0.563, 10.252, 16.021], [2.178, 9.873, 18.116], [7.558, 9.532, 14.638], [8.21, 0.788, 16.19], [6.83, 2.424, 15.938], [9.659, 9.37, 18.403], [9.003, 7.981, 16.121], [10.622, 6.558, 16.14]]}, "run_times": ["melt and quench of 2 cells with the learned potential PET-MAD, 64 runs (165 atoms): 2,070 to 5,464 s each on 4 vCPUs (AMD EPYC, Intel Xeon).", "r²SCAN relaxation, 128 runs (165 atoms): 116 to 907 s each on 16 vCPUs (AMD EPYC, Intel Xeon).", "HSE06 single point, 4 runs (165 atoms): 551 to 879 s each on 16 vCPUs (AMD EPYC, Intel Xeon)."]}